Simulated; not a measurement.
{"formula": "PdCu4Zn15", "space_group": "P4/mmm", "property": "optical response and colour of a metal", "method": {"name": "r²SCAN", "program": "dft", "known_error": "In our tests on 21 metals, its reflectance near 633 nm missed the measured one by 4 percentage points in the median, but by 19 to 28 in copper, TiN and AuAl₂, and in an earlier test by 38 in VN."}, "notes": ["The spectrum is that of independent particles, without local fields or spin–orbit coupling. The free electrons' damping isn't calculated, but taken as 0.1 eV. The transitions between bands are smeared by 0.1 eV, and their lifetimes, which would smooth peaks and dips, are left out.", "A reflectance is a flat surface's at normal incidence, and the colour is that of its mirror reflection in daylight. They and ε are means over polarisations. The film is free-standing and has that mean ε, and the sunlight is AM1.5G. The sphere is far smaller than the wavelength, and a value for a range is a mean over photon energy.", "r²SCAN puts the filled d bands of Cu too high, so any transitions from them begin too low, in a true metal by some tenths of an eV.", "The lowest plasmon is taken as the first energy at which ε₁ rises through zero with an ε₂ under 2, or under 5 if that zero is sharp. The strongest peak of energy loss can lie far higher. Over 8 eV ε₁ often grazes zero, so the plasmon can be many eV wide, and another zero could have counted. Its energy hasn't been tested against measurement."], "structure": {"cell": {"a": 3.755, "c": 18.792}, "sites": [["Pd", "1a", 0, 0, 0], ["Cu", "2g", 0, 0, 0.2039], ["Cu", "2g", 0, 0, 0.4009], ["Zn", "1c", 0.5, 0.5, 0], ["Zn", "2e", 0, 0.5, 0.5], ["Zn", "2h", 0.5, 0.5, 0.2028], ["Zn", "2h", 0.5, 0.5, 0.4012], ["Zn", "4i", 0, 0.5, 0.1044], ["Zn", "4i", 0, 0.5, 0.3021]], "relaxed_in": "r²SCAN", "starting_structure": "a calculated one from the Alexandria database"}, "values": {"unscreened_plasma_energy_of_free_electrons_eV": 8.24, "least_unscreened_plasma_energy_over_polarisations_eV": 7.78, "polarisation_of_plasmon_and_onset": "none, as they are those of the mean ε", "lowest_plasmon_eV": 12.41, "interband_onset_eV": null, "reflectance_percent": {"450 nm": 71, "550 nm": 74, "633 nm": 76, "650 nm": 76}, "permittivity_at_633_nm": {"ε1": -20, "ε2": 21}, "interband_ε2": {"0.5 eV": 69, "0.75 eV": 22, "1 eV": 12, "1.25 eV": 21, "1.5 eV": 25, "2 eV": 19, "3 eV": 9.4, "5 eV": 5.7}, "plasmonic_quality_−ε1/ε2_at_633_nm": 0.98, "colour_CIELAB": {"L*": 89, "a*": 1, "b*": 2, "C*": 2}, "sunlight_absorbed_by_an_opaque_piece_percent": 21, "daylight_through_a_10_nm_film_percent": 20, "width_of_hyperbolic_range_eV": 0.0, "absorption_of_a_small_sphere_in_water_um2_per_um3": {"400 to 700 nm": 13, "700 to 1350 nm": 2.7}, "mean_interband_ε2_from_800_to_2500_nm": 24}, "ground_state": {"method": "r²SCAN", "program": "dft", "energy_above_hull_meV_per_atom": 41, "magnetic_order": "none"}, "notes_on_the_results": {"notes": ["The free electrons' plasma energy is 8.24 eV (8.5 across c and 7.8 along c). With the transitions between bands, the lowest plasmon lies at 12.41 eV, where the mean ε₁ rises through zero and ε₂, with the free electrons' part, is 1.1.", "Up to 8 eV, the mean ε₂ of the transitions between bands has local peaks of 25 at 1.5 eV and 9.7 at 4.2 eV. It is already over 1 at 0.3 eV, the lowest energy that is looked at, so no onset is given. A clear window, in which it stays under 1 just above the plasmon, is looked for only where the plasmon lies under 5 eV.", "Between 0.5 and 5 eV, a small sphere of it in water absorbs with its most prominent peak at 3.68 eV, where its cross-section for each volume is 58 μm² per μm³ and ε is −5.3 + 5.8i for the polarisation that absorbs most. By 5 eV that cross-section has risen further, to 81. The sphere's plasmon needs ε₁ near −3.5 and a small ε₂."]}, "run_times": {"this_property": ["r²SCAN single point with independent-particle optics (20 atoms, 256 k-points, 128-point k-mesh for the optics, 228 bands, k·p interpolation between the k-points): 3.3 min on 4 vCPUs (Intel Xeon)."]}}